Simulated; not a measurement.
{"formula": "SrZnO2", "space_group": "R-3m", "property": "phonon spectrum", "method": {"name": "harmonic phonons by finite displacements in r²SCAN", "program": "The DFT code for the forces and phonopy 4.13 for the interpolation, with our own scripts for the force constants and sums", "known_error": "In our tests of r²SCAN on insulators without moments, the highest optical frequency at Γ, without any longitudinal shift, was typically 1.3% from the measured one (91 crystals) and the entropy at 298 K 1.2% (62), with nine in ten within about 6 and 4%, but one soft polar mode was 30% too low."}, "notes": ["The force constants are from frozen waves at 8 distinct wavevectors, on a superlattice that is at least 14 Å across.", "The LO–TO splitting is from Born charges and ε∞ found by perturbation theory with r²SCAN.", "The optical frequencies at Γ are without the shift of the longitudinal modes.", "The sums over the modes are given whether or not the crystal survives to each temperature, and leave out anharmonicity and thermal expansion.", "An instability between the calculated wavevectors could be missed, as could a weak one to a uniform strain.", "The Debye temperature is that of a Debye spectrum with the same mean frequency, and can lie far from the usual one, which rests on the sound waves.", "A negative frequency is an imaginary one.", "Wavevectors q are in the reciprocal axes of the conventional cell.", "The remaining notes are on the crystal's structure and ground state.", "The gap in r²SCAN is typically 20 to 30% too narrow, by our tests."], "caution": "Some of these results are doubtful; see the notes after them.", "values": {"has_imaginary_modes": false, "highest_frequency_cm-1": 852, "optical_frequencies_at_gamma_cm-1": [119, 119, 214, 231, 231, 265, 265, 718, 769], "highest_longitudinal_frequency_at_gamma_cm-1": 852, "frequencies_at_zone_boundary_cm-1": {"q = (0, 0, 3/2)": [19, 19, 97, 97, 175, 177, 222, 222, 276, 276, 719, 852], "q = (0, 1/2, 1)": [52, 70, 115, 131, 146, 204, 233, 277, 307, 330, 685, 782], "q = (1/2, 0, 1/2)": [94, 101, 102, 117, 141, 201, 235, 265, 281, 360, 682, 785]}, "dispersion_cm-1": {"(ζ, 0, 0)": {"ζ = 0": [0, 0, 0, 119, 121, 214, 231, 231, 265, 388, 718, 769], "ζ = 3/8*": [70, 75, 103, 120, 161, 189, 234, 264, 276, 366, 690, 778], "ζ = 3/4": [73, 75, 96, 127, 141, 178, 229, 266, 278, 335, 693, 809], "ζ = 9/8*": [37, 62, 99, 109, 125, 202, 224, 256, 275, 291, 709, 833], "ζ = 3/2": [52, 70, 115, 131, 146, 204, 233, 277, 307, 330, 685, 782]}, "(ζ, ζ, 0)": {"ζ = 0": [0, 0, 0, 119, 121, 214, 231, 231, 265, 388, 718, 769], "ζ = 1/6*": [48, 75, 94, 125, 156, 179, 239, 253, 277, 372, 698, 774], "ζ = 1/4": [67, 101, 104, 135, 161, 181, 254, 256, 288, 355, 685, 779], "ζ = 1/3*": [70, 99, 124, 126, 173, 177, 247, 278, 299, 338, 679, 782], "ζ = 1/2": [52, 70, 115, 131, 146, 204, 233, 277, 307, 330, 685, 782]}, "(0, 0, ζ)": {"ζ = 0": [0, 0, 0, 119, 119, 231, 231, 253, 265, 265, 718, 852], "ζ = 3/8*": [-5, -5, 48, 116, 116, 229, 229, 247, 267, 267, 718, 852], "ζ = 3/4*": [1, 1, 95, 109, 109, 226, 226, 232, 271, 271, 719, 852], "ζ = 9/8*": [14, 14, 101, 101, 138, 208, 223, 223, 275, 275, 719, 852], "ζ = 3/2": [19, 19, 97, 97, 175, 177, 222, 222, 276, 276, 719, 852]}}, "density_of_states": {"bin_width_cm-1": 50, "percent_of_modes": [2, 16, 20, 11, 10, 16, 5, 3, 0, 0, 0, 0, 0, 7, 1, 7, 2, 0]}, "mean_frequency_cm-1": 277, "mean_frequency_by_element_cm-1": {"Sr": 142, "Zn": 180, "O": 392}, "debye_temperature_of_the_mean_frequency_K": 531, "widest_gap_cm-1": 291, "branch_groups": [{"branches": 10, "range_cm-1": [0, 388], "kinetic_energy_percent": {"O": 43, "Sr": 30, "Zn": 27}}, {"branches": 1, "range_cm-1": [679, 719], "kinetic_energy_percent": {"O": 100}}, {"branches": 1, "range_cm-1": [769, 852], "kinetic_energy_percent": {"O": 70, "Zn": 30}}], "zero_point_energy_meV_per_atom": 51.4, "vibrational_free_energy_meV_per_atom": {"50 K": 51, "100 K": 48, "200 K": 32, "298 K": 8, "600 K": -105, "1000 K": -313}, "vibrational_entropy_J_per_K_mol_atoms": {"50 K": 3.0, "100 K": 9.2, "200 K": 19.9, "298 K": 27.7, "600 K": 43.4, "1000 K": 55.7}, "isochoric_heat_capacity_J_per_K_mol_atoms": {"50 K": 5.8, "100 K": 12.3, "200 K": 18.2, "298 K": 20.8, "600 K": 23.6, "1000 K": 24.4}, "isochoric_specific_heat_at_298_K_J_per_g_K": 0.45, "mean_on_site_force_constant_N_per_m": {"Sr": 123, "Zn": 294, "O": 192}, "rms_displacement_along_one_axis_at_298_K_Å": null, "rms_displacement_along_one_axis_at_0_K_Å": null, "rms_displacement_by_axis_at_298_K_Å": null}, "structure": {"cell": {"a": 3.812, "c": 17.878}, "sites": [["Sr", "3a", 0, 0, 0], ["Zn", "3b", 0, 0, 0.5], ["O", "6c", 0, 0, 0.4026]], "relaxed_in": "r²SCAN", "starting_structure": "a calculated one from the Open Quantum Materials Database"}, "ground_state": {"method": "r²SCAN", "program": "dft", "energy_above_hull_meV_per_atom": 138, "magnetic_order": "none"}, "notes_on_the_results": {"notes": ["No mode is imaginary at the wavevectors that were calculated. Between them the interpolation dips to 6i cm⁻¹ in a few modes, which is probably its own error. Calculated directly at q = (0, 0, 3/5), where it gave 5i, the lowest mode is 10 cm⁻¹.", "The zone's boundary is listed only where a wave doubles the cell. The softest mode there has 72% of its kinetic energy on Sr and 28% on O, and moves the atoms mostly perpendicular to c.", "The displacements are unsettled and may be far off, and the sums at 50 to 200 K are less sure than the rest, since they rest on the longest waves, which the interpolation makes too soft.", "The dispersion's lines are in the reciprocal axes of the conventional cell, and run from Γ up to the wave that doubles the primitive cell. A point with * is interpolated, which is least sure for the lowest branches, and can make a real mode imaginary. At ζ = 0 the longitudinal modes have their shift for that direction. Here the interpolation may well make the lowest modes too soft.", "The remaining notes are on the crystal's structure and ground state.", "The crystal lies 138 meV per atom above another structure of this formula, a measured one (COD 1540012) in space group Pnma."]}, "run_times": {"this_property": ["r²SCAN single point, 20 runs: from 7 s (4 atoms, 256 k-points) to 19 s (8 atoms, 128 k-points) on 4 vCPUs (AMD EPYC), summing to 4.9 min.", "r²SCAN single point, 17 runs: from 7 s (16 atoms, 64 k-points) to 14 s (20 atoms, 49 k-points) on 16 vCPUs (AMD EPYC), summing to 3.1 min.", "r²SCAN DFPT permittivity and Born charges with their ground state (4 atoms, 108 k-points, further k-points of its own for the field's response): 11 s on 4 vCPUs (AMD EPYC).", "phonopy, phonon spectrum and thermal properties from given force constants (4 atoms): 2 s on 4 vCPUs (AMD EPYC).", "phonopy, phonon density of states from given force constants (4 atoms): 2 s on 4 vCPUs (AMD EPYC).", "phonopy, phonon dispersion from given force constants (4 atoms): 2 s on 4 vCPUs (AMD EPYC).", "Together these used 70 vCPU-minutes."]}}